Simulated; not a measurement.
{"formula": "Pd2PtAg", "space_group": "R-3m", "property": "magnetocrystalline anisotropy and orbital moments", "method": {"name": "r²SCAN with spin–orbit coupling, in the projected form, by second variation, summed by tetrahedra", "program": "dft", "known_error": "On 20 ferromagnetic metals in our tests, given their measured structures and orders, it had the measured easy direction for 16 and the anisotropy constant within a factor of two for 10, but another order can reverse its sign. r²SCAN has no unique form for spins that can tilt. On 60 random magnets with small cells, in the DFT code but with smearing, older PAW data and coarser k-meshes, the spin–orbit part in its multicollinear form, which we trust less, differed from the projected form's by a median of 21%, and had the other sign for 6. In the projected form, second variation came within 10% of self-consistent runs for 56 of the 58 of those that had both."}, "notes": ["With so heavy an element, second variation can be a third off a self-consistent result.", "The anisotropy is for 0 K, and includes the dipolar energy. We haven't tested the orbital moments against measurements."], "caution": "The crystal's structure or ground state is in some doubt; see the notes after the results.", "values": {"anisotropy_constant_MJ_per_m3": -2.3, "anisotropy_energy_meV_per_magnetic_atom": -0.3, "easy_plane_at_right_angles_to": "c", "direction_is_clear_of_the_k_point_error": true, "spin_magnetisation_T": 0.12, "orbital_moments_μB": {"spins along c": {"Pd": 0.029, "Pt": 0.056}, "spins along a": {"Pd": 0.005, "Pt": 0.111}}}, "structure": {"cell": {"a": 2.78, "c": 27.759}, "sites": [["Pd", "6c", 0, 0, 0.2509], ["Pt", "3a", 0, 0, 0], ["Ag", "3b", 0, 0, 0.5]], "relaxed_in": "r²SCAN", "starting_structure": "a calculated one from the Alexandria database"}, "ground_state": {"method": "r²SCAN", "program": "dft", "energy_above_hull_meV_per_atom": 31, "magnetic_order": "ferromagnetic", "kind_of_order_is_decided_in_this_method": false}, "notes_on_the_results": {"notes": ["Spin–orbit coupling is added to the collinear state by second variation. In r²SCAN the spin moments within atomic spheres are Pd 0.22, Pt 0.24 μB. The magnetic atoms are taken to be those of Pd and Pt.", "The spins lie in the plane at right angles to c. Along c they cost 0.296 meV per magnetic atom more, so K = −2.30 MJ/m³, to within about 0.25 from the k-points and how they are summed.", "In meV per magnetic atom, the energy along a less that along c is made of −0.230 from spin–orbit coupling in second variation with smearing, −0.066 from removing the smearing and +0.000 from the dipolar fields between the atoms (without a sample's shape). Half the change in each element's spin–orbit energy is Pd +0.099, Pt −0.298, Ag +0.000. That splits what two elements cause together equally between them, and would add up to the first part if second order were exact.", "Orbital moments are means over a site's atoms, projected on orthogonalised (Löwdin) atomic orbitals, in second variation, and positive where parallel to the atom's spin.", "The anisotropy field 2|K|/M would be 47.5 T, but no field, magnetic hardness or energy product is given as a value where μ₀M is under 0.2 T.", "The dipolar part is summed over the spin density of the run without spin–orbit coupling. It leaves out each atom's field on itself, taking an atom to be all the points that lie nearest to it.", "In its projected form, r²SCAN sees the spin density only along the direction that is being tested, so a tilt of the spins away from that direction has no exchange field.", "The finest k-mesh has 18,225 points. The directions' energies are summed on it by tetrahedra, which have no smearing but converge more slowly with the k-mesh. The density, the spin and orbital moments and the elements' shares have a Gaussian smearing of 0.1 eV. The PAW data and the cutoff, of 627 eV, are the defaults of the DFT code.", "The remaining notes are on the crystal's structure and ground state.", "The crystal lies 31 meV per atom above another structure of this formula, one from OQMD in space group Cmmm.", "The magnetic order is undecided, since the lowest states are too close to rank with confidence. DFT often gives a metal weak moments that the real one lacks, so this one's may not be real.", "Spin–orbit coupling takes the ground state's largest spin moment from 0.25 to 0.17 μB."]}, "run_times": {"this_property": ["r²SCAN single point (4 atoms, 675 k-points, spin-polarised): 24 s on 4 vCPUs (Intel Xeon).", "NumPy and SciPy, dipolar sum over the spin density: 2 s on 4 vCPUs (Intel Xeon).", "r²SCAN single point with force-theorem magnetic anisotropy, continued from the converged state, 2 runs (4 atoms, 675 k-points, spin-polarised): 2.7 min (5,400-point k-mesh for the non-self-consistent bands) and 6.3 min (18,225-point k-mesh for the non-self-consistent bands) on 4 vCPUs (Intel Xeon).", "Together these used 38 vCPU-minutes."]}}